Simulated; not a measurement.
{"property": "core-level binding energies and their shifts (XPS)", "surface": "Ir(111), with a quarter layer of O in fcc hollows (2×2)", "species": "H2 (hydrogen), after a reaction on the surface. It is split into 2 × H (bonded to the surface's Ir). Within the adsorbate 1 H–H bond opened.", "series": ["Core levels of the products of the adsorption of light diatomic gases on Ir(111), with a quarter layer of O in fcc hollows (2×2), changing the molecule", "Core levels of the products of the adsorption of H2 on metals with adsorbed O, changing the metal, with its usual cover of O"], "slab": "The slab was cut from the bulk crystal, with 4 atomic layers. The lowest 2 are held at the bulk's places. Here its cell has 64 Ir, 4 O and 2 H in all, on 1.02 nm², which makes 0.98 of the added species per nm².", "definition": "A binding energy is the energy that takes one electron out of that atom's core shell, with the other electrons relaxed and the nuclei held, as in the main line of an X-ray photoelectron spectrum (XPS). It counts from the Fermi level. For a shift from a gas, the clean face's work function is added. A shift is this line less the other, so that a positive one is a higher binding energy. Its initial-state part is the change in the depth of the shell's Kohn–Sham level without a hole, and its final-state part is the rest, which is negative where the hole is better screened. Satellites, multiplets and vibrations are left out.", "method": "Plane-wave PAW DFT in VASP 6.6.1, in r²SCAN, RPBE and PBEsol, all on that one structure, with a cutoff of 450 eV, real-space projectors, Gaussian smearing of 0.15 eV, a shifted 3×3 mesh, and the Coulomb kernel cut off across the vacuum. The PAW files are Ir, O and H. Each energy is the difference of two self-consistent total energies, with and without the hole (ΔSCF). The hole is spherical and has no spin, and the rest of the core is frozen. The runs have no spin. The electron goes to the Fermi level. Our own classical correction, for a charge and its mirror image with the calculated dipole, takes out the repulsion of the hole's periodic images. Charges are Bader's, from critic2, and count the hole's own. They're only a rough guide to a shift, since a hole makes its atom's basin swell, and the border between two atoms of one element moves easily. So a species' gain of Bader electrons overstates what the hole draws from the slab, most of all where its atom is bonded to the surface. A bond here is a distance within about 0.4 Å of the sum of two covalent radii.", "scale": "The calculation gives only differences, so each functional is made to match one measured line of each element, which no shift depends on: Ir 4f7/2 at 60.8 eV from the Fermi level in iridium (as given by the X-Ray Data Booklet).", "known_errors": "Our lab check was on faces of metals, clean and with atoms or small molecules. r²SCAN missed 19 measured shifts of the substrate's own top atoms by 0.07 eV on average, or 20% of their mean size (RPBE by 0.06 eV and PBEsol by 0.06 eV), and by 0.1 at most, and had the right sign in 15 of the 15 of 0.2 eV or more. It missed 34 binding energies by 0.20 eV on average, or 0.05% (RPBE by 0.26 eV and PBEsol by 0.27 eV), and by 0.7 at most. In a change of those from one species or surface to another it missed by 0.29 eV, or 23% of the changes' mean size. That met our own marks. No all-electron calculation has tested the frozen core of Ir. In tests on Al, Cu or Ru, a line moved by 0.02 eV on average and 0.07 at most with the holes twice as far apart, at the same coverage (6 holes, in PBEsol); by 0.01 eV on average and 0.02 at most with a finer k-mesh (6 holes, in PBEsol); by 0.04 eV on average and 0.14 at most with a cutoff of 600 eV and exact projectors (6 holes, in r²SCAN). At the top of a tall species the holes' distance moved one by 0.11 eV. No thicker slab of a metal was tested. No shift of a surface species from a free molecule was checked against measurements, and such a one also has the error of the face's vacuum level. The lines are for this coverage, and include the field of the species in the other cells. In three PBEsol tests outside metals, a quarter of the coverage moved a line by 0.14 to 0.37 eV, or 14 to 27% of the species' change to the vacuum level. A line also depends on its structure: bonds 0.02 Å shorter moved one molecule's Hf 4f by 0.22 eV.", "substrate": {"about": "Its own lines are of a hole in a supercell of 64 atoms of the bulk crystal, at the slab's calculated lattice. The scales' crystals have lattices of their own, so even a pure metal's line can differ a little from the one that sets its scale.", "binding_energy_eV": {"Ir 4f7/2": {"r²SCAN": 60.81, "RPBE": 60.81, "PBEsol": 60.81}}, "clean_face's_work_function_eV": {"r²SCAN": 5.71, "RPBE": 5.47, "PBEsol": 5.73}, "work_function_with_the_species_in_r²SCAN_eV": 5.72}, "lines": [{"line": "Ir 4f7/2", "atom": "Ir1", "which_is": "surface Ir bonded to 2 H and 9 Ir", "atoms_like_it_with_itself": 1, "bond_lengths_ang": {"H": [1.58, 1.78], "Ir": "2.70 to 2.79"}, "height_over_the_clean_face's_outermost_heavy_atom_ang": -1.1, "binding_energy_eV": {"r²SCAN": 60.51, "RPBE": 60.51, "PBEsol": 60.48}, "shifts": [{"from": "the substrate's own line", "eV": {"r²SCAN": -0.3, "RPBE": -0.3, "PBEsol": -0.33}, "initial-state_part_in_r²SCAN_eV": -0.56, "final-state_part_in_r²SCAN_eV": 0.26}], "in_r²SCAN": {"bader_charge_without_and_with_the_hole_e": [-0.01, -0.19], "correction_for_the_hole's_images_already_included_eV": 0.0}}, {"line": "Ir 4f7/2", "atom": "Ir2", "which_is": "surface Ir bonded to H, O and 9 Ir", "atoms_like_it_with_itself": 2, "bond_lengths_ang": {"H": [1.92], "O": [2.04], "Ir": "2.62 to 2.84"}, "height_over_the_clean_face's_outermost_heavy_atom_ang": -1.2, "binding_energy_eV": {"r²SCAN": 60.66, "RPBE": 60.67, "PBEsol": 60.67}, "shifts": [{"from": "the substrate's own line", "eV": {"r²SCAN": -0.14, "RPBE": -0.14, "PBEsol": -0.14}, "initial-state_part_in_r²SCAN_eV": -0.17, "final-state_part_in_r²SCAN_eV": 0.03}], "in_r²SCAN": {"bader_charge_without_and_with_the_hole_e": [0.24, 0.08], "correction_for_the_hole's_images_already_included_eV": 0.0}}], "agreement_of_the_functionals": {"shifts_whose_sign_they_agree_on": 2, "shifts_whose_sign_they_disagree_on": 0, "their_mean_span": "0.02 eV, or 9% of the shifts' mean size"}, "clean_face's_top_atoms'_binding_energies_in_r²SCAN_eV": ["Ir bonded to O and 9 Ir, 1.2 Å deep: 60.71", "Ir bonded to 9 Ir, 1.3 Å deep: 60.08", "Ir bonded to 12 Ir, 3.4 Å deep: 60.88"], "structure": {"about": "In Å, with z along the outward normal. The atoms with lines are numbered, and the rest of the species and the slab's nearest atoms follow.", "cell_ang": [[10.844, 0.0, 0.0], [-5.422, 9.391, 0.0], [0.0, 0.0, 19.0]], "atoms": ["Ir1 0.00 0.00 0.00", "Ir2 2.79 -0.07 -0.04", "H -0.29 0.17 1.54", "H 1.29 -0.75 0.97", "O 2.76 1.59 1.16", "Ir 4.07 -2.35 -0.06", "Ir 1.45 -2.38 -0.04", "Ir 5.45 -0.02 -0.12", "Ir 2.74 -1.58 -2.27", "Ir -2.70 -0.09 -0.05", "Ir -1.27 2.38 -0.05", "Ir -1.39 -2.35 -0.05", "Ir 1.34 2.38 -0.05", "Ir -1.31 0.76 -2.30", "Ir 4.10 0.76 -2.30", "Ir 0.04 -1.58 -2.29", "Ir 1.38 0.76 -2.29", "Ir 4.16 2.37 -0.05", "O -2.69 1.55 1.14", "O 0.00 -3.18 1.16"]}, "run_times": ["the ground state of a slab in VASP, in PBEsol and then RPBE and then r²SCAN (70 atoms): 2,026 s on 16 vCPUs (AMD EPYC).", "a core hole of a slab in VASP, in PBEsol and then RPBE and then r²SCAN, 2 runs (70 atoms): 1,436 to 1,810 s each on 16 vCPUs (AMD EPYC, Intel Xeon)."]}